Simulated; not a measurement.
{"series": "Knocking atoms off bare W(110), then modified (added H: 9 in the cell, or 10.6 per nm²), along the normal", "what_changes": "the kicked atoms", "about": "These values are gathered from the members' own records, and the series may have further members that aren't given here. A pair of members is compared in the methods that have both. The methods disagree on it if two put it in opposite orders, each by more than any stated margin, and it's otherwise too close to tell if one is within that margin. Signs are counted likewise. A percentage is null where the mean size is within the margin. Agreement between methods doesn't show that they're right.", "quantities": [{"quantity": "the least kick that takes it off, in eV", "methods_and_checks": ["Molecular dynamics in r²SCAN in VASP, on few k-points, with each threshold found to within 3%. Where surfaces are compared, each has one site, chosen for its few bonds to the host, and beside a foreign atom if any is. It needn't be the easiest site. A group's atoms all get the same velocity, and the threshold for a recoil of just one of them could be quite different. A sample was searched again in other functionals. Three thresholds in r²SCAN were checked against electron-beam damage. A threshold's largest part is the energy to free an atom, which was checked by 24 elements' cohesive energies, without zero-point or spin–orbit terms. In r²SCAN those are a mean of 0.36 eV (6%) off, and the differences between elements 0.51 eV (25%), of which 94% have the right sign. The three thresholds meet the marks that were set beforehand, but those differences miss theirs, of 20%, so a comparison between elemental solids is rough."], "members": [{"member": "H from atom 37, with 3 bonds to W", "r²SCAN": 3.36}, {"member": "W from atom 35, with 13 bonds to H and W", "note": "It probably has to squeeze past another atom.", "r²SCAN": 11.1, "PBEsol": 12.2, "RPBE": 11.7}, {"member": "WH from atom 35, with 14 bonds to H and W", "note": "W leaves. It probably has to squeeze past another atom.", "r²SCAN": 11.2}]}, {"quantity": "the frozen removal energy, in eV", "methods_and_checks": ["In VASP, on few k-points. The energy to take the kicked atoms far away with every atom frozen, theirs and the slab's, as single points on the r²SCAN structure. The slab and the free atoms are each neutral, and each the lowest that a few starting spins led to. The other methods start from r²SCAN's electronic states, and only rVV10 has long-range dispersion. Nothing relaxes, so it's more than a desorption energy. It can't be measured."], "members": [{"member": "H from atom 37, with 3 bonds to W", "r²SCAN": 3.24, "r²SCAN+rVV10": 3.28, "PBEsol": 3.33, "RPBE": 2.98}, {"member": "W from atom 35, with 13 bonds to H and W", "r²SCAN": 10.28, "r²SCAN+rVV10": 10.67, "PBEsol": 11.65, "RPBE": 9.59}, {"member": "WH from atom 35, with 14 bonds to H and W", "r²SCAN": 10.68, "r²SCAN+rVV10": 11.11, "PBEsol": 11.93, "RPBE": 9.69}], "agreement": {"margin": 0.1, "all methods": {"on_each_member's_sign": {"agree": 3, "disagree": 0}, "on_each_pair's_order": {"agree": 2, "disagree": 0, "too_close_to_tell": 1}}, "r²SCAN+rVV10 against r²SCAN": {"on_each_member's_sign": {"agree": 3, "disagree": 0}, "on_each_pair's_order": {"agree": 3, "disagree": 0}, "mean_difference": 0.287, "mean_absolute_difference_as_percent_of_the_mean_size": 3.6, "mean_absolute_difference_in_changes_between_members_as_percent_of_their_mean_size": 5.2}, "PBEsol against r²SCAN": {"on_each_member's_sign": {"agree": 3, "disagree": 0}, "on_each_pair's_order": {"agree": 3, "disagree": 0}, "mean_difference": 0.903, "mean_absolute_difference_as_percent_of_the_mean_size": 11.2, "mean_absolute_difference_in_changes_between_members_as_percent_of_their_mean_size": 17.2}, "RPBE against r²SCAN": {"on_each_member's_sign": {"agree": 3, "disagree": 0}, "on_each_pair's_order": {"agree": 2, "disagree": 0, "too_close_to_tell": 1}, "mean_difference": -0.647, "mean_absolute_difference_as_percent_of_the_mean_size": 8.0, "mean_absolute_difference_in_changes_between_members_as_percent_of_their_mean_size": 9.8}}}]}